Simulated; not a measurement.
{"formula": "Ga7AlAs8", "space_group": "F-43m", "property": "a dopant's or impurity's charge states, levels and formation energy", "of": {"defect": "Cd on Al's site"}, "series": ["Guests on Al's site in Ga7AlAs8 (F-43m)", "Cd on Al's site in different crystals"], "results": {"r²SCAN": {"method": {"name": "r²SCAN supercell at one k-point, searched from several starting structures in PBEsol, corrected for its size, and set against HSE06's band edges, with the energies of the states that are stable or nearly so from a larger supercell of 128 atoms at four k-points", "program": "VASP 6.6.1 for the supercells and the alignment of the band edges, and our DFT code for the host's permittivities, gap in HSE06 and competing phases, with our own scripts for the search, the relaxations and the size correction", "known_error": "As it's run here, 23 levels of single acceptors were 0.20 eV from measured ones on average, or 48% of their mean depth, and mostly too deep. It gave no value for 1 more, which may be the harder ones. The tests of the method as it's run here weren't blind: the calculation, and our rules for which values count, were refined after results on those cases had been seen, though nothing was fitted to them. With earlier builds and no larger supercell, a blind test missed our pass mark on 15 acceptors, whose depths were 0.20 eV from measured ones on average (75% of the mean depth), and mostly too large. Formation energies were checked only for 8 interstitial 3d metals in Si, and were 0.43 eV (16%) from measured ones on average, and mostly too low.", "formation_energies": "They are VASP's, all lowered by 0.01 eV, which is our DFT code's difference from it on single points at a charge of −1, each with its own elements. That is because VASP's PAW files here are lighter."}, "values": {"host_band_gap_in_HSE06_eV": 1.48, "stable_charges": [0, -1], "transition_levels": [{"charges": "0/-1", "rests_on": "a hydrogen-like model with r²SCAN's band mass", "above_valence_band_eV": 0.04, "below_conduction_band_eV": 1.45, "kind": "shallow acceptor"}], "formation_energy_with_fermi_level_at_valence_band_top_eV": {"0": 1.04, "-1": 1.07}, "formation_energy_with_fermi_level_in_mid_gap_eV": 0.33, "growth_for_these_energies": {"favours_the_defect": "most", "chemical_potentials_from_elements_at_0_K_eV": {"Cd": -0.23, "Al": -1.15}, "in_equilibrium_with": ["solid CdAs₂ from the Materials Project", "solid Cd₃As₂ from the Materials Project", "solid AlAs from the Materials Project"]}}, "bader_charges": {"method": "Bader's partition of r²SCAN's density in our DFT code, on VASP's structures and spins, in units of e. They are usually much smaller than formal charges.", "by_the_cell's_charge": {"−1": {"guest": 0.51, "atom_that_it_replaces": 2.1, "nearest_neighbours": [{"element": "As", "count": 4, "mean_charge": -0.78, "in_the_perfect_crystal": -1.11}]}}}, "second_code": {"method": "Our DFT code repeated the stable states in r²SCAN as single points on VASP's structures and spins, with its own PAW files and its own energies of the elements. It then searched each for a lower electronic state, with the spin free and the atoms held. The structures, the band edges, any change in a larger supercell and any hydrogen-like estimate are taken from the first calculation, so those aren't checked.", "formation_energy_from_the_elements_in_mid_gap": {"VASP_eV": 1.25, "dft_eV": 1.24, "difference_as_percent": -1.0}, "search_by_charge": {"−1": "It found no state more than 0.05 eV lower."}}}, "HSE06": {"method": {"name": "HSE06 supercell at one k-point, with the atoms relaxed from where r²SCAN left them after a search in PBEsol, and corrected for its size, with r²SCAN's changes of energy in a larger supercell of 128 atoms at four k-points", "program": "Our DFT code, after the semilocal runs in VASP 6.6.1, with our own scripts for the search, the relaxations and the size correction", "known_error": "As it's run here, 22 levels of single acceptors were 0.12 eV from measured ones on average, or 29% of their mean depth. It gave no value for 2 more, which may be the harder ones. The tests of the method as it's run here weren't blind: the calculation, and our rules for which values count, were refined after results on those cases had been seen, though nothing was fitted to them."}, "values": {"host_band_gap_eV": 1.48, "stable_charges": [0, -1], "transition_levels": [{"charges": "0/-1", "above_valence_band_eV": 0.12, "below_conduction_band_eV": 1.36, "doubt": "Its hole may be widely spread, which in so small a cell makes it too deep"}]}}, "DD-RSH-CAM": {"method": {"name": "DD-RSH-CAM supercell at one k-point, with the atoms relaxed from where r²SCAN left them after a search in PBEsol, and corrected for its size, with r²SCAN's changes of energy in a larger supercell of 128 atoms at four k-points", "program": "Our DFT code, after the semilocal runs in VASP 6.6.1, with our own scripts for the search, the relaxations and the size correction", "known_error": "As it's run here, 20 levels of single acceptors were 0.53 eV from measured ones on average, or 122% of their mean depth, and mostly too deep. We count that as a miss. It gave no value for 4 more, which may be the harder ones. The tests of the method as it's run here weren't blind: the calculation, and our rules for which values count, were refined after results on those cases had been seen, though nothing was fitted to them."}, "values": {"host_band_gap_eV": 1.71, "stable_charges": [0, -1], "transition_levels": [{"charges": "0/-1", "above_valence_band_eV": 0.19, "below_conduction_band_eV": 1.52, "doubt": "Its hole may be widely spread, which in so small a cell makes it too deep"}]}}}, "agreement": "The functionals r²SCAN, HSE06 and DD-RSH-CAM agree that this defect can turn negative (an acceptor level), and that it is stable at a charge of 0 and −1. A level counts here however deep it is, and needn't dope the crystal. The one level that can be compared is (0/−1): r²SCAN, HSE06 and DD-RSH-CAM put it 3%, 8% and 11% of the way up their gaps, and differ by 8% of the gap. In r²SCAN it is taken as shallow, with a hydrogen-like model's depth. These results aren't independent: the hybrids start from r²SCAN's structures and spins, or from each other's, and try no other charge, and r²SCAN takes HSE06's band edges.", "formation_energy_from_the_elements_in_mid_gap": {"about": "The guest comes from its element at 0 K, and any atom that it replaces returns to its own, so no compound limits their chemical potentials. The Fermi level is in the middle of HSE06's gap, and each method has its own lowest charge there. The elements have r²SCAN's structures and magnetic orders in each method, but for weak moments and moves worth under 0.05 eV, and any change that r²SCAN found in a larger supercell is added in each. Unless it's noted otherwise, the r²SCAN and rev-vdW-DF2 values are VASP's, shifted by our DFT code's difference from it on single points in r²SCAN. The HSE06 value comes from the same code and supercells as its levels, with no dispersion forces. The rev-vdW-DF2 value comes from single points in VASP on r²SCAN's structures and spins, at each charge within 0.5 eV of the lowest in r²SCAN. HSE06's and rev-vdW-DF2's formation energies haven't been checked against measurements.", "r²SCAN": {"program": "VASP, shifted towards our DFT code", "charge": -1, "energy_eV": 1.24}, "HSE06": {"program": "our DFT code", "charge": -1, "energy_eV": 1.34, "by_charge_with_fermi_level_at_valence_band_top_eV": {"0": 1.96, "−1": 2.09}}, "rev-vdW-DF2": {"program": "VASP, shifted towards our DFT code", "charge": -1, "energy_eV": 1.31}, "agreement": {"on_the_sign": "they agree", "spread_eV": 0.1, "spread_as_percent_of_the_mean_size": 8}}, "explaining_quantities": {"about": "These are for the first supercell, and the charges that came out stable, except those whose energy is only an estimate. Each functional relaxes from the last one's structure, and stops once it's predicted to gain under 8 meV more (16 in r²SCAN, after its first step), so distances may be a few hundredths of an Å off its own minimum, or still the last one's. One k-point can split bonds that should be equal, by as much as 6% for a soft centre in a narrow gap, and so a splitting of that size doesn't show a real distortion. A guest's move off its site may be false too. Orbitals are Kohn–Sham ones at the supercell's one k-point, which misses the band edges, and count from that functional's own valence-band top with no correction for the cell's charge, so they aren't transition levels. The nearest atoms needn't all be bonded.", "host_band_edges_on_r²SCAN's_structure_with_the_mean_potentials_aligned": {"r²SCAN": {"valence_band_top_eV": 0.0, "conduction_band_bottom_eV": 1.06}, "HSE06": {"valence_band_top_eV": -0.17, "conduction_band_bottom_eV": 1.31}}, "host_static_permittivity_in_r²SCAN_principal_values": [13.1, 13.1, 13.1], "r²SCAN": {"moments_and_shares": "within VASP's atomic spheres", "nearest_atoms_of_the_replaced_atom_Å": {"As": [2.45, 2.45, 2.45, 2.45]}, "by_charge": {"-1": {"no_atom_moved_in_this_functional": true, "nearest_atoms_Å": {"As": [2.55, 2.56, 2.56, 2.56]}, "guest_off_its_site_Å": 0.02, "largest_move_of_a_host_atom_Å": 0.12, "the_cell's_moment_μB": 0, "highest_filled_orbital": {"eV": -0.05, "percent_on_the_guest": 4}, "lowest_empty_orbital": {"eV": 1.59, "percent_on_the_guest": 0}}}}, "HSE06": {"moments_and_shares": "Hirshfeld's and Voronoi's, in our DFT code", "nearest_atoms_of_the_replaced_atom_Å": {"As": [2.45, 2.45, 2.45, 2.45]}, "by_charge": {"0": {"nearest_atoms_Å": {"As": [2.56, 2.57, 2.57, 2.61]}, "guest_off_its_site_Å": 0.02, "largest_move_of_a_host_atom_Å": 0.15, "the_cell's_moment_μB": 1, "moment_on_the_guest_μB": 0.04, "highest_filled_orbital": {"eV": -0.1, "percent_on_the_guest": 3}, "lowest_empty_orbital": {"eV": 0.17, "percent_on_the_guest": 4}}, "-1": {"nearest_atoms_Å": {"As": [2.57, 2.58, 2.57, 2.58]}, "guest_off_its_site_Å": 0.02, "largest_move_of_a_host_atom_Å": 0.13, "the_cell's_moment_μB": 0, "highest_filled_orbital": {"eV": -0.08, "percent_on_the_guest": 3}, "lowest_empty_orbital": {"eV": 2.01, "percent_on_the_guest": 0}}}}, "DD-RSH-CAM": {"moments_and_shares": "Hirshfeld's and Voronoi's, in our DFT code", "nearest_atoms_of_the_replaced_atom_Å": {"As": [2.44, 2.44, 2.44, 2.44]}, "by_charge": {"0": {"nearest_atoms_Å": {"As": [2.57, 2.58, 2.58, 2.62]}, "guest_off_its_site_Å": 0.01, "largest_move_of_a_host_atom_Å": 0.17, "the_cell's_moment_μB": 1, "moment_on_the_guest_μB": 0.04, "highest_filled_orbital": {"eV": -0.09, "percent_on_the_guest": 4}, "lowest_empty_orbital": {"eV": 0.3, "percent_on_the_guest": 4}}, "-1": {"nearest_atoms_Å": {"As": [2.58, 2.59, 2.58, 2.58]}, "guest_off_its_site_Å": 0.02, "largest_move_of_a_host_atom_Å": 0.15, "the_cell's_moment_μB": 0, "highest_filled_orbital": {"eV": -0.07, "percent_on_the_guest": 3}, "lowest_empty_orbital": {"eV": 2.12, "percent_on_the_guest": 0}}}}}, "structure": {"host": {"relaxed_in": "r²SCAN", "relaxed_by": "our DFT code", "cell": {"a": 11.34}, "sites": [["Ga", "4a", 0, 0, 0], ["Ga", "24g", 0.0002, 0.25, 0.25], ["Al", "4b", 0.5, 0.5, 0.5], ["As", "16e", 0.3751, 0.3751, 0.3751], ["As", "16e", 0.875, 0.875, 0.875]], "starting_structure": "an ordered model of a disordered alloy, made by putting other elements into a structure from the Materials Project or the Crystallography Open Database and relaxing it with the learned potential PET-OMat"}, "defect_in_r²SCAN": {"supercell_vectors_Å": [[0.0, 11.34, 0.0], [-11.34, 0.0, 0.0], [0.0, 0.0, 11.34]], "the_16_nearest_atoms_from_the_guest_by_charge_Å": {"-1": [["As", 1.47, 1.47, -1.47], ["As", -1.48, 1.47, 1.48], ["As", 1.47, -1.48, 1.48], ["As", -1.48, -1.48, -1.47], ["Ga", 2.84, 2.84, -0.02], ["Ga", 2.84, 0.02, -2.84], ["Ga", 0.02, 2.84, -2.84], ["Ga", 2.84, -0.03, 2.85], ["Ga", -0.04, 2.84, 2.85], ["Ga", 2.84, -2.86, 0.03], ["Ga", 0.02, -2.85, 2.85], ["Ga", -0.04, -2.85, -2.84], ["Ga", -2.86, 2.84, 0.03], ["Ga", -2.86, -0.03, -2.84], ["Ga", -2.85, 0.02, 2.85], ["Ga", -2.85, -2.85, -0.03]]}}}, "notes": {"on all the methods": ["Charges from +1 to −1 were calculated, in a supercell of 64 atoms whose images lie 11.3 Å apart. There, at one mean-value k-point, away from Γ, VASP relaxed twelve defect structures with PBEsol, and then, with r²SCAN, the best at each charge that the defect held. A relaxation stops, often at its first step in the second functional, once it is predicted to gain under 4 meV more in the first or 8 meV in the second (16 after its first step), and that gain is counted. One that runs out of steps may have up to 50 meV left. The size correction (after Kumagai and Oba) uses a static permittivity of 13.1. Of the structures in PBEsol, 4 began from random distortions, at a charge of −1. Where PBEsol left other forms near the best there, the lowest few were relaxed in r²SCAN too. That stage found no clearly lower state that is counted.", "Only the nearest neighbours are listed, so longer bonds may be left out.", "Every value leaves out spin–orbit coupling, which in r²SCAN narrows the host's gap by 0.10 eV (10%).", "The host was relaxed with its symmetry kept. On a coarser k-mesh that both codes took, VASP's gap with the supercell's PAW files differs from our DFT code's in HSE06 by −0.015 eV (−1.0%), and in DD-RSH-CAM by −0.066 eV (−3.8%). The conduction-band bottom is set by our DFT code's gap, so depths below it from VASP's cells would change by as much against VASP's own.", "DD-RSH-CAM's share of exact exchange comes from the electronic permittivity in r²SCAN, and wasn't made self-consistent. Fitted to the screening in the random-phase approximation on r²SCAN's bands, its inverse range is 1.20 Å⁻¹.", "The search can still miss a lower structure. In 91 settled defects of a random sample, twelve further random starting structures at each charge that they held lowered the least energy at some Fermi level by over 0.1 eV in 11, in r²SCAN's first supercell. The median of those falls was 0.4 eV (17% of the gap), and the largest 1.9 eV. Counting unstable charges too, 27 of 424 states fell by over 0.1 eV. This record's values include no such further random structures.", "To scale any error here, 0.1 eV is 6.7% of this crystal's gap in HSE06. The tests and other runs of ours that the methods' notes cite mostly used earlier builds of the programs."], "on r²SCAN": ["Aligned by the mean electrostatic potential, HSE06's valence-band top lies 0.17 eV below r²SCAN's, and its conduction-band bottom 0.25 eV above r²SCAN's, whose gap is 1.06 eV with the supercell's settings. Unless it is said below, a deep level stays put while those edges move, so its depth changes by that edge's shift.", "With r²SCAN, VASP also relaxed the states that are stable or nearly so in a larger supercell, of 128 atoms whose images lie 16.0 Å apart, and corrected them likewise. That changed their energies by +0.02 eV at −1. In that cell they and the perfect crystal were last relaxed with four k-points in place of one, which by itself changed their energies by up to 0.01 eV. The results include those changes, while the structures are the first cell's. Any other charge takes the change of the nearest one that was repeated. Counting from the valence-band top, the first cell alone gave (0/−1) shallow, about 0.036 eV from the valence-band top by a hydrogen-like model.", "The level (0/−1) is shallow: no deeper state of its hole was found by a search that began in PBEsol, and a hydrogen-like model with a calculated band mass of 0.45 free-electron masses binds it by roughly 0.036 eV.", "At a charge of −1, it has 4 As at 2.55 Å, where Al had 4 As at 2.45 Å.", "These energies put the crystal 2 meV per atom above its competing phases of other formulas, which is within the functional's error, so it is taken as level with them, which narrows the chemical potentials' range or fixes them.", "With the Fermi level less than 0.41 eV below the conduction-band bottom its energy is below zero, so it would form until it had pushed the Fermi level back.", "The chemical potentials rest on energies at 0 K in r²SCAN, by our DFT code, of the elements, the host and any competing phases, each relaxed within its symmetry and searched for lower magnetic states in small cells. Those phases were picked from lists of known and predicted crystals by earlier calculations and learned potentials' estimates, so one may have been missed. Unmeasured cells that seem to be only the host with a little of the guest weren't counted."], "on HSE06": ["Our DFT code then relaxed the perfect cell and two of the defect's structures in HSE06, on the same lattice. The perfect cell's atoms hardly moved. The valence-band top and the gap of 1.48 eV are HSE06's by our DFT code for the crystal's own cell, whose atoms were relaxed likewise, but on a k-mesh and with its symmetry kept. That hardly changed the gap.", "A carrier is widely spread in the hybrid. In so small a cell such a hole's exchange with itself and the size correction tend to make its level too deep, and it may really be shallow.", "At each structure's end our DFT code searched for a lower electronic state, with the net spin free. The atoms were held in that search, so it can miss a state that is lower only once they have moved. For the states that count it found none more than 0.03 eV lower.", "With r²SCAN, VASP also relaxed the states that are stable or nearly so in a larger supercell, of 128 atoms whose images lie 16.0 Å apart, and corrected them likewise. That changed their energies by +0.02 eV at −1. In that cell they and the perfect crystal were last relaxed with four k-points in place of one, which by itself changed their energies by up to 0.01 eV. HSE06 wasn't run in that cell, and its energies at those charges are given the same changes. Any other charge takes the change of the nearest one that was repeated.", "As the Fermi level rises through the gap, the defect's charge goes from 0 to −1. (0/−1) lies 0.12 eV above the valence-band top and 1.36 eV below the conduction-band bottom. No positive state was found to be stable in the gap.", "Counting from the valence-band top, the study from r²SCAN's energies, in the same gap, has (0/−1) shallow, about 0.036 eV from the valence-band top by a hydrogen-like model.", "At a charge of −1, it has 4 As at 2.57 Å, where Al had 4 As at 2.45 Å. At a charge of 0, with one unpaired electron, it has 4 As at 2.56 to 2.61 Å, where Al had 4 As at 2.45 Å.", "The defect's own relaxation in HSE06 gained 0.01 eV at 0 and 0.01 eV at −1. At a charge of 0 a carrier has a wide orbital, which in so small a cell gains up to 0.09 eV too much by exchange with itself, so it may be bound that much less."], "on DD-RSH-CAM": ["Our DFT code then relaxed the perfect cell and two of the defect's structures in DD-RSH-CAM, on the same lattice. The perfect cell's atoms moved by up to 0.01 Å, which gained 0.00 eV, and the defect's structures were given the same moves beforehand. The valence-band top and the gap of 1.71 eV are DD-RSH-CAM's by our DFT code for the crystal's own cell, whose atoms were relaxed likewise, but on a k-mesh and with its symmetry kept. That hardly changed the gap. DD-RSH-CAM's share of exact exchange falls from 100% at short range to 9% at long range, which is the inverse of the crystal's electronic permittivity, and is half way between at 0.4 Å.", "A carrier is widely spread in the hybrid. In so small a cell such a hole's exchange with itself and the size correction tend to make its level too deep, and it may really be shallow.", "At each structure's end our DFT code searched for a lower electronic state, with the net spin free. The atoms were held in that search, so it can miss a state that is lower only once they have moved. For the states that count it found none more than 0.03 eV lower.", "With r²SCAN, VASP also relaxed the states that are stable or nearly so in a larger supercell, of 128 atoms whose images lie 16.0 Å apart, and corrected them likewise. That changed their energies by +0.02 eV at −1. In that cell they and the perfect crystal were last relaxed with four k-points in place of one, which by itself changed their energies by up to 0.01 eV. DD-RSH-CAM wasn't run in that cell, and its energies at those charges are given the same changes. Any other charge takes the change of the nearest one that was repeated.", "As the Fermi level rises through the gap, the defect's charge goes from 0 to −1. (0/−1) lies 0.19 eV above the valence-band top and 1.52 eV below the conduction-band bottom. No positive state was found to be stable in the gap.", "Counting from the valence-band top, the study from r²SCAN's energies, in HSE06's gap of 1.5 eV, has (0/−1) shallow, about 0.036 eV from the valence-band top by a hydrogen-like model.", "At a charge of −1, it has 4 As at 2.58 Å, where Al had 4 As at 2.44 Å. At a charge of 0, with one unpaired electron, it has 4 As at 2.57 to 2.62 Å, where Al had 4 As at 2.44 Å.", "The defect's own relaxation in DD-RSH-CAM gained 0.02 eV at 0 and 0.01 eV at −1. At a charge of 0 a carrier has a wide orbital, which in so small a cell gains up to 0.15 eV too much by exchange with itself, so it may be bound that much less.", "The following capture's numbers are only for information, and aren't settled, since a carrier has a wide orbital, which so small a cell confines. At a charge of 0 the defect can capture an electron from the conduction-band bottom, which frees 1.52 eV. The atoms then move, by 0.8 amu^½ Å in mass-weighted distance, and give 0.05 eV to phonons, so the emission peaks at 1.47 eV. They relax too little within the cell for the phonons' energy to be told from noise, but by a classical estimate the band is 0.13 eV wide at half its height at 300 K. As it came, that energy is 29 meV, for a Huang–Rhys factor of 1.9, which is only for information. The two states' parabolas cross 9.8 eV up, which is the classical barrier to capture without light. Any error in DD-RSH-CAM's gap passes into these energies."]}, "run_times": ["HSE06 single point, with a search for lower states, in our DFT code (64 atoms): 180 s on 8 vCPUs (AMD EPYC).", "HSE06 relaxation, with a search for lower states, in our DFT code, 3 runs (64 atoms): 117 to 2,053 s each on 8 vCPUs (AMD EPYC, Intel Xeon).", "HSE06 band edges of the host in our DFT code, 2 runs (16 atoms): 17 to 40 s each on 16 vCPUs (AMD EPYC, Intel Xeon).", "HSE06 relaxation of the host's own cell in our DFT code (16 atoms): 37 s on 16 vCPUs (Intel Xeon).", "DD-RSH-CAM single point, with a search for lower states, in our DFT code, 2 runs (64 atoms): 201 to 259 s each on 8 vCPUs (AMD EPYC, Intel Xeon).", "DD-RSH-CAM relaxation, with a search for lower states, in our DFT code, 3 runs (64 atoms): 169 to 637 s each on 8 vCPUs (AMD EPYC).", "DD-RSH-CAM band edges of the host in our DFT code (16 atoms): 20 s on 16 vCPUs (AMD EPYC).", "DD-RSH-CAM relaxation of the host's own cell in our DFT code (16 atoms): 61 s on 8 vCPUs (AMD EPYC).", "DD-RSH-CAM band edges of the host in our DFT code (16 atoms): 48 s on 8 vCPUs (AMD EPYC).", "HSE06 single point of a reference in our DFT code, 2 runs (1 to 2 atoms): 11 to 17 s each on 8 vCPUs (AMD EPYC).", "r²SCAN single point, with a search for lower states, in our DFT code, 2 runs (64 atoms): 50 to 52 s each on 8 vCPUs (AMD EPYC).", "r²SCAN single point of a reference in our DFT code, 2 runs (1 to 2 atoms): 2 to 5 s each on 8 vCPUs (AMD EPYC)."]}